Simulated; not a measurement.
{"material": "amorphous Nb₆₂Bi₃₈ oxide", "nominal_atomic_percent": {"Bi": 12.18, "Nb": 19.87, "O": 67.95}, "how_its_cells_were_made": "The learned potential PET-MAD-S 1.6 cooled 6 melts of about 100 atoms (starting temperature 3600 to 4000 K) at 80 to 87 K/ps, with its pressure corrected to DFT's, to 45% of their starting temperature, and then to 300 K in a few ps. VASP, in r²SCAN+rVV10 without spin, then relaxed each glass's atoms and volume at 0 K. Springs kept the hot anions from pairing. So fast a quench leaves more disorder than a real glass has, and the composition may really crystallise or unmix.", "cell": "Number 2 of 6. One cell's values scatter about the glass's.", "atoms_in_the_cell": {"Bi": 12, "Nb": 20, "O": 68}, "structure": {"method": "A learned potential's quench, last relaxed in r²SCAN+rVV10 by our DFT code.", "cubic_cell_side_angstrom": 11.538, "positions_angstrom": {"Bi": [[5.94, 7.67, 3.04], [11.3, 4.93, 6.83], [9.2, 8.62, 2.19], [2.41, 7.66, 5.59], [3.69, 3.66, 7.49], [5.48, 2.99, 2.21], [7.48, 3.92, 8.08], [6.17, 9.09, 6.57], [9.32, 2.39, 5.2], [10.85, 6.36, 10.73], [10.7, 8.49, 5.12], [2.48, 3.58, 4.13]], "Nb": [[11.4, 1.88, 1.81], [8.04, 4.91, 1.24], [6.19, 4.92, 5.4], [8.22, 0.97, 1.45], [4.93, 6.52, 8.54], [0.65, 1.67, 6.62], [2.54, 6.22, 2.06], [10.56, 10.34, 10.97], [4.16, 11.21, 2.46], [2.16, 11.13, 11.0], [1.24, 9.86, 2.55], [7.38, 11.01, 4.06], [9.45, 8.64, 8.48], [0.93, 9.83, 8.34], [5.46, 1.2, 10.83], [11.16, 5.26, 3.1], [6.37, 0.9, 7.39], [4.49, 4.91, 11.13], [1.15, 3.12, 10.22], [3.85, 0.2, 5.49]], "O": [[0.38, 6.91, 5.93], [6.69, 10.74, 7.92], [6.04, 6.78, 4.98], [7.77, 6.49, 2.17], [10.67, 4.53, 4.83], [7.18, 0.59, 11.43], [4.94, 0.88, 1.26], [1.71, 8.15, 2.11], [5.0, 4.45, 9.31], [0.95, 0.47, 2.11], [9.69, 6.84, 8.99], [0.05, 4.61, 9.71], [3.85, 7.12, 3.13], [2.36, 1.38, 5.72], [10.53, 2.75, 7.03], [10.9, 9.78, 2.91], [11.39, 2.67, 0.11], [5.2, 6.61, 10.41], [10.49, 6.99, 3.31], [0.57, 3.27, 2.83], [4.25, 1.13, 3.78], [0.3, 11.31, 9.92], [1.27, 2.37, 8.54], [1.12, 9.05, 4.58], [7.97, 1.83, 7.03], [5.46, 10.08, 3.05], [9.09, 10.04, 9.69], [2.67, 10.72, 3.64], [7.57, 2.94, 1.21], [0.67, 5.7, 1.49], [0.72, 10.08, 0.48], [9.88, 0.23, 0.47], [9.66, 4.51, 2.2], [9.67, 1.74, 2.55], [7.55, 9.13, 4.27], [6.03, 0.05, 5.45], [3.35, 5.86, 7.75], [1.85, 8.6, 7.4], [4.19, 11.53, 10.45], [3.23, 6.23, 0.33], [7.03, 1.17, 2.98], [6.33, 5.86, 7.5], [6.6, 4.28, 3.74], [4.23, 4.47, 5.41], [8.0, 4.5, 6.09], [2.04, 1.41, 11.08], [11.3, 1.4, 5.03], [4.92, 2.92, 11.42], [6.15, 1.78, 9.11], [3.43, 4.44, 2.22], [4.42, 1.02, 7.14], [5.85, 3.34, 6.88], [5.95, 4.98, 0.9], [3.79, 9.98, 5.9], [9.98, 8.64, 0.27], [0.73, 11.44, 7.3], [8.78, 0.07, 4.98], [2.44, 10.04, 9.5], [8.91, 5.4, 11.25], [1.61, 5.55, 3.85], [2.7, 4.06, 10.54], [8.05, 8.35, 7.34], [11.39, 8.81, 9.6], [8.17, 10.71, 2.2], [1.45, 3.74, 6.25], [10.69, 9.32, 7.23], [4.96, 8.3, 8.08], [3.03, 10.43, 1.12]]}}, "density": {"method": "The volume that VASP's r²SCAN+rVV10 gave after the learned potential's quench.", "known_error": "It was 4% from the measured density (root mean square) in 45 oxide glasses and dense films.", "g_per_cm3": 5.9}, "thermal_conductivity": {"method": "Calculated by the harmonic theory of Allen and Feldman, in r²SCAN+rVV10 without spin, by our plane-wave PAW DFT code. That relaxed the cell's atoms again at its volume, to 0.003 eV/Å, and found its force constants by perturbation theory, at 500 eV and Γ. They were interpolated to 4×4×4 wavevectors, with the long-ranged forces of the Born charges. A mode's diffusivity sums its couplings to the others by the heat flux, and we gave that sum's delta function a Gaussian's standard deviation of 1 meV, which is four spacings of the lower half of the modes. The modes have Bose–Einstein statistics, and the structure is frozen at every temperature. Anharmonicity, the long free paths of sound waves, any electrons' heat and a film's interfaces are left out.", "known_error": "It usually reads low, and it failed its check on films. For about 55 bulk oxide glasses at room temperature, it gave a median 0.8 of the measured value, and 0.65 to 1.1 for eight in ten. About a quarter of those were measured as diffusivities, which we multiplied by our own heat capacities. For 19 oxide and nitride films the median was 0.8 too, but that range was 0.5 to 1.6, and it predicted the changes between one laboratory's films no better than assuming none. In–Zn and In–Ga–Zn oxides read 0.45 to 0.75, and no oxide of Hf or Zr could be checked. Other temperatures are nearly unchecked, and the cold values can be much lower still, as Si₃N₄'s was at 100 K.", "cautions": ["Some of these results are doubtful; see the notes after them."], "at_300_k_w_per_m_k": 0.638, "along_x_y_and_z_at_300_k_w_per_m_k": [0.616, 0.626, 0.674], "by_temperature_w_per_m_k": {"100 K": 0.333, "150 K": 0.451, "200 K": 0.535, "250 K": 0.595, "300 K": 0.638, "400 K": 0.693, "500 K": 0.725, "600 K": 0.744}, "notes_on_the_results": {"cautions": ["In this cell, some interpolated modes away from Γ are imaginary, and are left out."]}}, "dielectric_response": {"method": "Perturbation theory in r²SCAN+rVV10 by our DFT code, on a shifted 2×2×2 mesh, with the ions' part from the harmonic modes at Γ. One soft mode can dominate that part in a cell.", "known_error": "These weren't themselves checked against measurements. In 356 oxide cells both constants were a median 2% above those of a method in VASP, whose static constant erred by about 25% against measured oxides. That one was 1.6 to 1.8 times too high for five of nine films with much La or Zr, and only 0.4 to 0.6 of the four highest measured constants, those of Nb₂O₅, SrTa₂O₆, LaLuO₃ and a bismuth borate.", "electronic_dielectric_constant": 4.81, "static_dielectric_constant": 30.5, "mean_born_charges_e": {"Bi": 4.45, "Nb": 6.1, "O": -2.58}}, "run_times": ["r²SCAN+rVV10 relaxation, perturbation theory with a field and Allen–Feldman sums in our DFT code (100 atoms): 668 s on 16 vCPUs (AMD EPYC)."]}